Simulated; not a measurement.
{"formula": "Y2Ni4As3P", "space_group": "P-4m2", "property": "optical response and colour of a metal", "method": {"name": "r²SCAN", "program": "dft", "known_error": "In our tests on 21 metals, its reflectance near 633 nm missed the measured one by 4 percentage points in the median, but by 19 to 28 in copper, TiN and AuAl₂, and in an earlier test by 38 in VN."}, "notes": ["The spectrum is that of independent particles, without local fields or spin–orbit coupling. The free electrons' damping isn't calculated, but taken as 0.1 eV. The transitions between bands are smeared by 0.1 eV, and their lifetimes, which would smooth peaks and dips, are left out.", "A reflectance is a flat surface's at normal incidence, and the colour is that of its mirror reflection in daylight. They and ε are means over polarisations. The film is free-standing and has that mean ε, and the sunlight is AM1.5G. The sphere is far smaller than the wavelength, and a value for a range is a mean over photon energy.", "The lowest plasmon is taken as the first energy at which ε₁ rises through zero with an ε₂ under 2, or under 5 if that zero is sharp. The strongest peak of energy loss can lie far higher. Over 8 eV ε₁ often grazes zero, so the plasmon can be many eV wide, and another zero could have counted. Its energy hasn't been tested against measurement."], "structure": {"cell": {"a": 4.1, "c": 9.21}, "sites": [["Y", "2g", 0, 0.5, 0.2534], ["Ni", "1a", 0, 0, 0], ["Ni", "1b", 0.5, 0.5, 0], ["Ni", "2g", 0, 0.5, 0.613], ["As", "1c", 0.5, 0.5, 0.5], ["As", "2g", 0, 0.5, 0.8676], ["P", "1d", 0, 0, 0.5]], "relaxed_in": "r²SCAN", "starting_structure": "a calculated one from the Alexandria database"}, "values": {"unscreened_plasma_energy_of_free_electrons_eV": 3.95, "least_unscreened_plasma_energy_over_polarisations_eV": 3.05, "polarisation_of_plasmon_and_onset": "across c", "lowest_plasmon_eV": 18.08, "interband_onset_eV": null, "reflectance_percent": {"450 nm": 49, "550 nm": 50, "633 nm": 49, "650 nm": 49}, "permittivity_at_633_nm": {"ε1": 2.2, "ε2": 17}, "interband_ε2": {"0.5 eV": 46, "0.75 eV": 45, "1 eV": 41, "1.25 eV": 21, "1.5 eV": 18, "2 eV": 17, "3 eV": 12, "5 eV": 9.3}, "colour_CIELAB": {"L*": 76, "a*": -2, "b*": 1, "C*": 2}, "sunlight_absorbed_by_an_opaque_piece_percent": 44, "daylight_through_a_10_nm_film_percent": 26, "width_of_hyperbolic_range_eV": 0.0, "absorption_of_a_small_sphere_in_water_um2_per_um3": {"400 to 700 nm": 16, "700 to 1350 nm": 6.7}, "mean_interband_ε2_from_800_to_2500_nm": 34}, "ground_state": {"method": "r²SCAN", "program": "dft", "energy_above_hull_meV_per_atom": 77, "magnetic_order": "none"}, "notes_on_the_results": {"notes": ["The free electrons' plasma energy is 3.95 eV (4.3 across c and 3.0 along c). The plasmon is given for light polarised across c, where the crystal conducts best. That polarisation's ε₁ first rises through zero at 1.60 eV, but with an ε₂ of 17 that is too damped to count as a plasmon. The lowest zero that is sharp, or has little loss, is the plasmon at 18.08 eV.", "Up to 8 eV, the mean ε₂ of the transitions between bands has local peaks of 10 at 4.5 eV and 9.5 at 6.6 eV. For light polarised across c, the ε₂ of the transitions between bands is already over 1 at 0.3 eV, the lowest energy that is looked at, so no onset is given. A clear window, in which it stays under 1 just above the plasmon, is looked for only where the plasmon lies under 5 eV.", "At 633 nm, depending on the polarisation, it reflects 51% across c and 44% along c, a contrast of 7 points.", "The absorption of a small sphere of it in water has no strong, clear peak between 0.5 and 5 eV, but rises to 52 μm² per μm³ by 5 eV. The sphere's plasmon needs ε₁ near −3.5 and a small ε₂.", "From 2.26 eV to 3.42 eV, ε₁ is negative for one polarisation and positive for another, and that is the widest of several such stretches. But to count as hyperbolic it has to be larger in size than ε₂ in both, and no such range is 0.05 eV wide. Within that stretch it comes nearest at 2.87 eV, where ε is −2.2 + 13i across c and 2.3 + 13i along c."]}, "run_times": {"this_property": ["r²SCAN single point with independent-particle optics (10 atoms, 384 k-points, 192-point k-mesh for the optics, 151 bands, k·p interpolation between the k-points): 2.1 min on 4 vCPUs (AMD EPYC)."]}}